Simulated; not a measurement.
{"formula": "Sr3As2", "space_group": "Pnma", "property": "vacancy", "of": {"defect": "As vacancy", "site": ["As", "4c", 0.1537, 0.25, 0.3007], "charge": 0}, "method": {"name": "r²SCAN+rVV10 supercell, relaxed in a fixed cell", "program": "dft", "known_error": "In 25 pure metals the vacancy's energy was 0.3 eV from the measured one on average and up to 1.1 eV off, and five vacancies other than O's in compounds with a gap were 0.2 to 1.1 eV too low; no alloy or metallic compound was checked, and of magnetic compounds only two oxides, whose O vacancies were 0.3 and 0.9 eV too high."}, "notes": ["It is in a supercell of 80 atoms that repeats every 12.2 Å.", "In the compound the chemical potential of As is at most its element's, and wherever it is lower, the vacancy costs less by as much.", "Only the neutral defect was calculated, though in a crystal with a gap a charged one may cost less.", "An element's sites are numbered in the order in which the structure lists them.", "The remaining notes are on the crystal's structure and ground state.", "The gap in r²SCAN+rVV10 is typically 20 to 30% too narrow, by our tests."], "values": {"formation_energy_with_its_atom_put_in_its_element_eV": 3.84, "the_same_with_no_atom_moved_eV": 4.16, "element_as": "grey As (space group R-3m)", "change_of_net_moment_muB": 1.0}, "structure": {"cell": {"a": 8.126, "b": 4.536, "c": 17.212}, "sites": [["Sr", "4c", 0.0178, 0.25, 0.106], ["Sr", "4c", 0.1425, 0.25, 0.7172], ["Sr", "4c", 0.369, 0.25, 0.9363], ["As", "4c", 0.1537, 0.25, 0.3007], ["As", "4c", 0.2681, 0.25, 0.5448]], "relaxed_in": "r²SCAN+rVV10", "starting_structure": "a guess, made by putting other elements into another crystal's structure, and relaxing or resizing it with learned potentials"}, "ground_state": {"method": "r²SCAN+rVV10", "program": "dft", "energy_above_hull_meV_per_atom": 0, "magnetic_order": "none"}, "notes_on_the_results": {"notes": ["Of the sites that DFT relaxed, the cheapest is As1.", "Relaxing moves the nearest atoms: 8 Sr by 0.04 to 0.16 Å outwards.", "The crystal's gap in r²SCAN+rVV10 is 1.20 eV, and the vacancy leaves 2.0 electrons in it, about 0.6 eV above the valence band, and 1.0 electrons in levels about 0.3 eV under the conduction band. In so small a cell, the vacancy's energy can lie 0.5 eV from a lone one's.", "A learned potential (PET-OMat) gave DFT its first guesses, and found no other low minimum by pushing the atoms around this vacancy. Also relaxed: As2, at the same energy (its largest move is Sr's 0.24 Å and its highest filled level lies about 0.9 eV above the valence band)."]}, "run_times": {"this_property": ["The learned potential PET-OMat, relaxations of a supercell with a vacancy (79 atoms, 2 defect positions): 32 s on 16 vCPUs (Intel Xeon).", "r²SCAN+rVV10 relaxation in a fixed cell, 5 runs (4 k-points): from 52 s (79 atoms, 6 steps) to 2.3 min (79 atoms, spin-polarised, 4 steps) on 16 vCPUs (Intel Xeon), summing to 7.3 min.", "r²SCAN+rVV10 single point, 8 runs (79 atoms, spin-polarised): from 37 s (4 k-points) to 3.1 min (8 k-points) on 16 vCPUs, summing to 14 min.", "r²SCAN+rVV10 single point, 2 runs (20 atoms): 15 s (16 k-points) and 24 s (32 k-points) on 4 vCPUs (Intel Xeon).", "Together these used 5.8 vCPU-hours.", "Its runs, timed or not, include those on the perfect crystal, but not any shared ones behind its element's energy."]}}